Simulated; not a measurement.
{"formula": "BaYAgO3", "space_group": "P2_1/m", "property": "elastic stiffness", "method": {"name": "r²SCAN, from the stresses under strains of about 1% with the atoms relaxed, at 0 K", "program": "dft", "known_error": "In our tests of r²SCAN on semiconductors and insulators without moments, the bulk modulus was typically 6% from the measured one (167 crystals), and the shear modulus 4%, mostly too high (57)."}, "notes": ["The constants are the independent ones, in Voigt's notation, with x along a and y in the plane of a and b.", "The first three moduli are a polycrystal's, as Hill's means of Reuss's and Voigt's bounds, and they give the sound speeds and the Debye temperature. The hydrostatic bulk modulus is a single crystal's, in the limit of zero pressure. The minimum conductivity is Cahill's estimate of what vibrations alone would carry in the same solid fully disordered, at high temperature, and isn't the crystal's.", "An elastically stable crystal can still have unstable vibrations.", "The remaining notes are on the crystal's structure and ground state.", "r²SCAN puts Cu's and Ag's filled d levels too high, so such a compound's gap is typically 0.8 to 1.5 eV too narrow, and can close."], "caution": "Some of these results are doubtful; see the notes after them.", "values": {"bulk_modulus_GPa": 90.9, "shear_modulus_GPa": 20.7, "young_modulus_GPa": 57.8, "poisson_ratio": 0.39, "elastically_stable": true, "elastic_constants_GPa": {"C11": 111, "C12": 65.2, "C13": 83.4, "C22": 138, "C23": 61.9, "C33": 164, "C44": 11.8, "C55": 11.9, "C66": 28.5, "C15": 7.8, "C25": 1.0, "C35": -2.6, "C46": 0.5}, "density_g_per_cm3": 5.7, "hydrostatic_bulk_modulus_GPa": 89.0, "bulk_modulus_bounds_GPa": [89.0, 92.7], "shear_modulus_bounds_GPa": [17.5, 24.0], "universal_anisotropy_index": 1.9, "bulk_over_shear_modulus": 4.39, "young_moduli_along_x_y_z_GPa": [53.0, 97.6, 94.2], "linear_compressibilities_along_x_y_z_per_TPa": [5.75, 3.8, 1.68], "longitudinal_sound_speed_km_per_s": 4.56, "transverse_sound_speed_km_per_s": 1.91, "mean_sound_speed_km_per_s": 2.16, "debye_temperature_K": 243, "minimum_lattice_thermal_conductivity_W_per_m_K": 0.66}, "structure": {"cell": {"a": 6.893, "b": 3.608, "c": 9.23, "beta": 104.18}, "sites": [["Ag", "2e", 0.1848, 0.25, 0.0023], ["Ba", "2e", 0.4601, 0.25, 0.6918], ["Y", "2e", 0.0376, 0.25, 0.3439], ["O", "2e", 0.131, 0.25, 0.7741], ["O", "2e", 0.2825, 0.25, 0.2306], ["O", "2e", 0.8083, 0.25, 0.4976]], "relaxed_in": "r²SCAN", "starting_structure": "a calculated one from the Alexandria database"}, "ground_state": {"method": "r²SCAN", "program": "dft", "energy_above_hull_meV_per_atom": 62, "magnetic_order": "none"}, "notes_on_the_results": {"notes": ["The crystal is so anisotropic that its polycrystal's shear modulus, and what follows from that, is only a rough guide."]}, "run_times": {"this_property": ["r²SCAN relaxation in a fixed cell for the elastic constants, 9 runs (12 atoms, 80 k-points): from 8 s (6 steps) to 18 s (5 steps) on 16 vCPUs (AMD EPYC), summing to 1.9 min."]}}